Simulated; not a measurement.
{"formula": "SrLaAsO", "space_group": "Pmc2_1", "property": "phonon spectrum", "method": {"name": "harmonic phonons by finite displacements in r²SCAN+rVV10", "program": "Our DFT code for the forces and phonopy 4.13 for the interpolation, with our own scripts for the force constants and sums", "known_error": "In our tests of r²SCAN, 11 of 136 crystals with a measured structure had an imaginary mode, and in 7 crystals whose lowest mode was at 20i to 73i cm⁻¹, VASP's lay within 9 cm⁻¹ of it."}, "notes": ["The force constants are from frozen waves at 8 distinct wavevectors, on a superlattice that is at least 8 Å across.", "The LO–TO splitting is from Born charges and ε∞ found by perturbation theory in our DFT code with r²SCAN.", "The optical frequencies at Γ are without the shift of the longitudinal modes.", "The zone's boundary is listed only where a wave doubles the cell.", "The dispersion's lines are in the reciprocal axes of the conventional cell, and run from Γ up to the wave that doubles the primitive cell. A point with * is interpolated, which is least sure for the lowest branches, and can make a real mode imaginary. At ζ = 0 the longitudinal modes have their shift for that direction. On a superlattice under 10 Å across, a low mode with * can be off by half or more, as one was in our test of HfVGe.", "A negative frequency is an imaginary one.", "Wavevectors q are in the reciprocal axes of the conventional cell."], "caution": "Some of these results are doubtful; see the notes after them.", "values": {"has_imaginary_modes": true, "most_imaginary_frequency_cm-1": -13, "most_imaginary_at": "q = (0, 1/2, 0)", "highest_frequency_cm-1": 428, "optical_frequencies_at_gamma_cm-1": [54, 75, 90, 101, 107, 110, 118, 121, 126, 132, 135, 146, 151, 153, 195, 221, 318, 328, 344, 392, 398], "highest_longitudinal_frequency_at_gamma_cm-1": 414, "frequencies_at_zone_boundary_cm-1": {"q = (0, 1/2, 0)": [-13, 33, 69, 70, 76, 80, 99, 99, 103, 106, 120, 121, 126, 134, 135, 173, 180, 202, 229, 318, 328, 359, 398, 418], "q = (1/2, 1/2, 0)": [37, 61, 62, 64, 85, 99, 102, 112, 116, 133, 136, 146, 147, 147, 158, 167, 174, 194, 222, 320, 364, 369, 370, 382], "q = (0, 0, 1/2)": [49, 49, 52, 52, 80, 80, 104, 104, 108, 108, 123, 123, 145, 145, 155, 155, 170, 170, 322, 322, 323, 323, 408, 408], "q = (0, 1/2, 1/2)": [50, 50, 54, 54, 81, 81, 104, 104, 117, 117, 123, 123, 136, 136, 148, 148, 182, 182, 305, 305, 323, 323, 428, 428], "q = (1/2, 0, 1/2)": [54, 54, 79, 79, 113, 113, 113, 113, 122, 122, 135, 135, 148, 148, 155, 155, 177, 177, 287, 287, 371, 371, 374, 374], "q = (1/2, 1/2, 1/2)": [54, 54, 72, 72, 73, 73, 113, 113, 128, 128, 144, 144, 146, 146, 167, 167, 181, 181, 283, 283, 363, 363, 370, 370], "q = (1/2, 0, 0)": [63, 71, 72, 86, 92, 99, 102, 115, 123, 125, 129, 132, 144, 149, 150, 169, 180, 191, 221, 315, 373, 374, 384, 390]}, "dispersion_cm-1": {"(ζ, 0, 0)": {"ζ = 0": [0, 0, 0, 54, 75, 90, 101, 107, 115, 118, 126, 133, 135, 146, 151, 153, 171, 195, 221, 329, 344, 363, 392, 398], "ζ = 1/8*": [16, 23, 39, 57, 78, 100, 102, 108, 116, 125, 127, 132, 135, 146, 149, 150, 173, 193, 221, 335, 341, 367, 390, 395], "ζ = 1/4*": [38, 44, 60, 71, 83, 108, 111, 111, 114, 123, 132, 134, 144, 145, 148, 151, 176, 190, 221, 331, 352, 376, 386, 386], "ζ = 3/8*": [58, 59, 67, 86, 87, 104, 109, 114, 119, 124, 131, 131, 144, 147, 149, 165, 178, 190, 221, 320, 367, 377, 384, 386], "ζ = 1/2": [63, 71, 72, 86, 92, 99, 102, 115, 123, 125, 129, 132, 144, 149, 150, 169, 180, 191, 221, 315, 373, 374, 384, 390]}, "(0, ζ, 0)": {"ζ = 0": [0, 0, 0, 54, 75, 90, 101, 108, 110, 118, 121, 126, 133, 135, 151, 152, 165, 213, 221, 318, 329, 365, 398, 413], "ζ = 1/8*": [-5, 12, 22, 55, 75, 91, 97, 106, 109, 121, 122, 126, 131, 133, 144, 157, 169, 211, 222, 318, 328, 364, 398, 414], "ζ = 1/4*": [-10, 23, 44, 58, 75, 88, 94, 105, 108, 121, 123, 126, 126, 130, 138, 163, 175, 208, 225, 318, 328, 361, 398, 416], "ζ = 3/8*": [-13, 30, 61, 68, 76, 78, 97, 104, 107, 110, 120, 123, 126, 133, 136, 170, 179, 204, 228, 318, 328, 359, 398, 417], "ζ = 1/2": [-13, 33, 69, 70, 76, 80, 99, 99, 103, 106, 120, 121, 126, 134, 135, 173, 180, 202, 229, 318, 328, 359, 398, 418]}, "(0, 0, ζ)": {"ζ = 0": [0, 0, 0, 54, 75, 90, 107, 110, 110, 121, 122, 126, 133, 146, 150, 153, 154, 195, 312, 318, 329, 344, 392, 414], "ζ = 1/8*": [13, 15, 27, 56, 73, 92, 103, 104, 110, 121, 126, 129, 132, 148, 151, 153, 155, 193, 313, 319, 328, 341, 394, 414], "ζ = 1/4*": [25, 29, 49, 62, 68, 94, 96, 96, 109, 121, 126, 129, 137, 149, 152, 153, 156, 187, 314, 320, 327, 336, 399, 413], "ζ = 3/8*": [38, 41, 54, 61, 75, 88, 93, 100, 108, 121, 122, 124, 142, 147, 154, 156, 161, 179, 317, 321, 325, 329, 404, 411], "ζ = 1/2": [49, 49, 52, 52, 80, 80, 104, 104, 108, 108, 123, 123, 145, 145, 155, 155, 170, 170, 322, 322, 323, 323, 408, 408]}}, "density_of_states": {"bin_width_cm-1": 25, "percent_of_modes": [1, 4, 12, 9, 14, 21, 9, 5, 1, 1, 1, 1, 3, 4, 5, 5, 2, 0], "percent_imaginary": "<0.1"}, "mean_frequency_cm-1": null, "zero_point_energy_meV_per_atom": null, "vibrational_entropy_J_per_K_mol_atoms": null, "isochoric_heat_capacity_J_per_K_mol_atoms": null}, "structure": {"cell": {"a": 4.456, "b": 6.884, "c": 7.125}, "sites": [["Sr", "2a", 0, 0.1391, 0], ["La", "2b", 0.5, 0.4648, 0.3168], ["As", "2a", 0, 0.3039, 0.5759], ["O", "2b", 0.5, 0.2786, 0.0458]], "relaxed_in": "r²SCAN+rVV10", "starting_structure": "a calculated one from the Open Quantum Materials Database"}, "ground_state": {"method": "r²SCAN+rVV10", "program": "our DFT code", "energy_above_hull_meV_per_atom": 134, "magnetic_order": "none"}, "notes_on_the_results": {"notes": ["There are imaginary modes at 1 of the 8 wavevectors that were calculated. The lowest calculated mode is 13i cm⁻¹ at q = (0, 1/2, 0). It has 42% of its kinetic energy on La, 30% on Sr and 23% on As, and moves the atoms mostly along a. So the crystal would probably distort at 0 K, unless zero-point motion prevents it. Heat can make such a structure stable, which harmonic phonons can't show.", "The sums over the modes don't count as values, since they need every mode to be real. With every imaginary mode taken as a real one of the same size, the sums over the zone give a mean frequency of 172 cm⁻¹, a zero-point energy of 32.0 meV per atom, and at 298 K an entropy of 35.4 and a heat capacity of 23.1 J/(K·mol of atoms). The lowest gap in the spectrum runs from 213 to 221 cm⁻¹.", "The remaining notes are on the crystal's structure and ground state.", "At its size, the gap in r²SCAN+rVV10 is typically 20 to 40% too narrow, by our tests, and can be under half the real one."]}, "run_times": {"this_property": ["Our DFT code, r²SCAN+rVV10 single point (8 atoms, 360 k-points): 63 s on 4 vCPUs (Intel Xeon).", "Our DFT code, r²SCAN+rVV10 single point, 64 runs: from 24 s (8 atoms, 360 k-points) to 1.8 min (16 atoms, 180 k-points) on 16 vCPUs, summing to 57 min.", "Our DFT code, r²SCAN DFPT permittivity and Born charges with their ground state (8 atoms, 200 k-points, further k-points of its own for the field's response): 2.0 min on 16 vCPUs (Intel Xeon).", "phonopy, phonon spectrum and thermal properties from given force constants (8 atoms): 2 s on 4 vCPUs (Intel Xeon).", "phonopy, phonon density of states from given force constants (8 atoms): 2 s on 4 vCPUs (Intel Xeon).", "phonopy, phonon dispersion from given force constants (8 atoms): 2 s on 4 vCPUs (Intel Xeon).", "Together these used 16 vCPU-hours."]}}